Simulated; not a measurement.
{"formula": "RbNaTl4", "space_group": "P6/mmm", "property": "optical response and colour of a metal", "method": {"name": "r²SCAN", "program": "dft", "known_error": "In our tests on 21 metals, its reflectance near 633 nm missed the measured one by 4 percentage points in the median, but by 19 to 28 in copper, TiN and AuAl₂, and in an earlier test by 38 in VN."}, "notes": ["The spectrum is that of independent particles, without local fields or spin–orbit coupling. The free electrons' damping isn't calculated, but taken as 0.1 eV. The transitions between bands are smeared by 0.1 eV, and their lifetimes, which would smooth peaks and dips, are left out.", "A reflectance is a flat surface's at normal incidence, and the colour is that of its mirror reflection in daylight. They and ε are means over polarisations. The film is free-standing and has that mean ε, and the sunlight is AM1.5G. The sphere is far smaller than the wavelength, and a value for a range is a mean over photon energy.", "The lowest plasmon is taken as the first energy at which ε₁ rises through zero with an ε₂ under 2, or under 5 if that zero is sharp. The strongest peak of energy loss can lie far higher. Over 8 eV ε₁ often grazes zero, so the plasmon can be many eV wide, and another zero could have counted. Its energy hasn't been tested against measurement."], "values": {"unscreened_plasma_energy_of_free_electrons_eV": 3.6, "least_unscreened_plasma_energy_over_polarisations_eV": 2.0, "polarisation_of_plasmon_and_onset": "across c", "lowest_plasmon_eV": 9.11, "interband_onset_eV": null, "reflectance_percent": {"450 nm": 54, "550 nm": 68, "633 nm": 69, "650 nm": 69}, "permittivity_at_633_nm": {"ε1": -9.9, "ε2": 22}, "interband_ε2": {"0.5 eV": 12, "0.75 eV": 13, "1 eV": 23, "1.25 eV": 32, "1.5 eV": 28, "2 eV": 21, "3 eV": 7.5, "5 eV": 3.8}, "plasmonic_quality_−ε1/ε2_at_633_nm": 0.44, "colour_CIELAB": {"L*": 85, "a*": -1, "b*": 11, "C*": 11}, "sunlight_absorbed_by_an_opaque_piece_percent": 41, "daylight_through_a_10_nm_film_percent": 29, "width_of_hyperbolic_range_eV": 0.61, "absorption_of_a_small_sphere_in_water_um2_per_um3": {"400 to 700 nm": 25, "700 to 1350 nm": 3.4}, "mean_interband_ε2_from_800_to_2500_nm": 22}, "structure": {"cell": {"a": 5.258, "c": 8.615}, "sites": [["Rb", "1a", 0, 0, 0], ["Na", "1b", 0, 0, 0.5], ["Tl", "4h", "1/3", "2/3", 0.3059]], "relaxed_in": "r²SCAN", "starting_structure": "a calculated one from the Alexandria database"}, "ground_state": {"method": "r²SCAN", "program": "dft", "energy_above_hull_meV_per_atom": 9, "magnetic_order": "none"}, "notes_on_the_results": {"notes": ["The free electrons' plasma energy is 3.60 eV (4.2 across c and 2.0 along c). The plasmon is given for light polarised across c, where the crystal conducts best. That polarisation's ε₁ first rises through zero at 0.76 eV, but with an ε₂ of 24 that is too damped to count as a plasmon. The lowest zero that is sharp, or has little loss, is the plasmon at 9.11 eV.", "Up to 8 eV, the mean ε₂ of the transitions between bands has local peaks of 32 at 1.3 eV and 5.0 at 5.3 eV. For light polarised across c, the ε₂ of the transitions between bands is already over 1 at 0.3 eV, the lowest energy that is looked at, so no onset is given. A clear window, in which it stays under 1 just above the plasmon, is looked for only where the plasmon lies under 5 eV.", "At 633 nm, by axis, ε is −17 + 17i across c and 4.5 + 33i along c. Depending on the polarisation, it reflects 74% across c and 60% along c, a contrast of 14 points.", "The absorption of a small sphere of it in water has no strong, clear peak between 0.5 and 5 eV, but rises to 148 μm² per μm³ by 5 eV. The sphere's plasmon needs ε₁ near −3.5 and a small ε₂.", "From 4.40 eV to 5.01 eV the crystal is hyperbolic: ε₁ is negative for one polarisation and positive for another, and in both larger in size than ε₂. The loss matters least at 4.44 eV, where ε is −3.9 + 2.9i across c and 1.6 + 1.1i along c. Its lower end is set by the positive ε₁, and just beyond it ε is 1.2 + 1.3i along c. Its upper end is set by the positive ε₁, and just beyond it ε is 7.2 + 7.4i along c.", "The remaining notes are on the crystal's structure and ground state.", "Spin–orbit coupling takes the ground state's density of states at the Fermi level from 0.47 to 0.37 per eV per atom."]}, "run_times": {"this_property": ["r²SCAN single point with independent-particle optics (6 atoms, 320 k-points, 93 bands, k·p interpolation between the k-points): 60 s on 4 vCPUs (Intel Xeon)."]}}